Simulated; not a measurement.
{"formula": "DyTmAg2Se4", "space_group": "Cmm2", "property": "refractive index and optical absorption", "method": {"name": "r²SCAN by independent particles, moved to HSE06's gap, without excitons, local fields, phonons or spin–orbit coupling", "program": "our DFT code", "known_error": "We have no test with 4f electrons held in the core, and in our tests on 54 other crystals with direct gaps over 1.2 eV, it missed the refractive index measured below the gap by 3% on average."}, "notes": ["The 4f electrons of Dy and Tm are held in the core, so every transition from or to them is missing, and the real crystal can absorb light below these onsets.", "The onsets share the error of HSE06's gap. In our tests on 80 compounds of Cu or Ag, HSE06 missed the measured gap by 0.35 eV on average, and was usually too narrow.", "The remaining notes are on the crystal's structure and ground state.", "Dy and Tm are calculated as trivalent, with their 4f electrons held in the core, so those moments and levels are left out. Their PAW files are pslibrary's, regenerated with an added f projector that was set by agreement with VASP.", "Tm's empty 4f level may really lie below the conduction band, and narrow the gap.", "r²SCAN puts Cu's and Ag's filled d levels too high, so such a compound's gap is typically 0.6 to 1.1 eV too narrow, and can close."], "caution": "Some of these results are doubtful; see the notes after them.", "values": {"refractive_index_at_long_wavelengths": 2.75, "electronic_permittivity": 7.56, "refractive_index_at_589_nm": 3.06, "refractive_index_at_589_nm_by_polarisation": {"along a": 3.07, "along b": 3.07, "along c": 3.03}, "birefringence_at_long_wavelengths": 0.076, "birefringence_at_589_nm": 0.044, "abbe_number": null, "onset_of_direct_absorption_at_1_per_μm_eV": 2.36, "onset_above_band_gap_eV": 0.53, "onset_of_direct_absorption_at_10_per_μm_eV": 3.07, "direct_absorption_at_589_nm_per_μm": 0.0084, "efficiency_of_an_ideal_solar_cell_0.5_μm_thick_by_direct_absorption_percent": 11.1}, "structure": {"cell": {"a": 9.527, "b": 9.526, "c": 4.24}, "sites": [["Ag", "4c", 0.25, 0.25, 0], ["Dy", "2a", 0, 0, 0.2103], ["Tm", "2b", 0, 0.5, 0.7848], ["Se", "4d", 0.2038, 0, 0.718], ["Se", "4e", 0, 0.3006, 0.2766]], "relaxed_in": "r²SCAN", "starting_structure": "a calculated one from the Open Quantum Materials Database"}, "ground_state": {"method": "r²SCAN", "program": "our DFT code", "energy_above_hull_meV_per_atom": 0, "magnetic_order_without_4f_moments": "none"}, "notes_on_the_results": {"notes": ["Every transition is moved up by 0.46 eV, which makes the least direct gap 1.83 eV, as in HSE06. That is also its band gap.", "The transition across r²SCAN's least direct gap, at Γ, is forbidden or nearly so: its Kane energy 2|p|²/m is under 0.01 eV. The first transition at that point whose mean Kane energy is 1 eV or more lies 0.55 eV higher.", "Direct absorption that is under 1 per μm, but can still matter in a thick piece, begins at the least direct gap of 1.83 eV.", "Some polarisation reaches 1 per μm at 2.34 eV, and at 2.57 eV all of them do, a spread of 0.23 eV. By axis, it is first reached at 2.57 eV along a, 2.47 eV along b and 2.34 eV along c.", "Up to 9 eV, the mean ε₂, smoothed by 0.1 eV, has peaks of 11 at 4.1 eV and 7.3 at 7.6 eV.", "Light of 589 nm lies above the direct gap, so the index there is the real part of a complex one, which we haven't tested and which can change fast with the wavelength. The mean index rises by 0.3118 from 656 to 486 nm, for an Abbe number of 6.6, which doesn't count, since the crystal absorbs at or near those wavelengths.", "Sunlight (AM1.5G) offers 18.8 mA/cm² above the band gap of 1.83 eV, of which a film 500 nm thick on a mirror, with no reflection at its front, absorbs 8.0. With only the radiative loss of a perfect absorber with that gap, a film's efficiency would be 11.1%."]}, "run_times": {"this_property": ["Our DFT code, HSE06 single point with band energies (8 atoms, 105 k-points, bands at 4 k-points): 6.2 min on 16 vCPUs (Intel Xeon).", "Our DFT code, r²SCAN single point with independent-particle optics (8 atoms, 90 k-points, 45-point k-mesh for the optics, 108 bands, k·p interpolation between the k-points): 86 s on 4 vCPUs (Intel Xeon).", "Our DFT code, r²SCAN single point with independent-particle optics (8 atoms, 90 k-points, 1 k-point for the optics, 23 empty bands): 35 s on 4 vCPUs (Intel Xeon).", "Together these used 1.8 vCPU-hours."]}}